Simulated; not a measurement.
{"fragment": "CH3NC(CH3)NCH2", "formula": "C4H8N2", "face": "Ni(111)", "about": "Part of a network of reactions for the thermal atomic layer deposition of Ni on itself. The slab was cut from the crystal at rev-vdW-DF2's lattice (a = 3.497 Å), and is 6.1 Å thick, with its lowest 50% of atoms held. It's a magnet in rev-vdW-DF2, with up to 0.7 μB on an atom, and the learned potentials that proposed its structures take no spin. In rev-vdW-DF2's tests of this slab with Cl, CO and an adatom, a finer k-mesh than the energies' moved an energy of adsorption by up to 0.01 eV (0.8%), a wider cell (where the site was the same) by 0.007 eV (0.4%), and more held layers by 0.01 eV (0.6%), where the percentages are of those energies' mean size. r²SCAN+rVV10 makes the clean slab a stronger magnet than rev-vdW-DF2 does (0.81 μB an atom against 0.65), and can stand apart on it: counted from CH₄ and H₂, it puts a C atom 0.48 eV higher, against at most 0.13 on the pure metals without spin.", "method": "Plane-wave PAW DFT. rev-vdW-DF2 made the structures and vibrations, from starts that learned potentials proposed, and r²SCAN+rVV10, optB88-vdW and RPBE are single points on those structures. optB88-vdW is close kin to rev-vdW-DF2, so their agreement shows little, and RPBE has no dispersion, so it binds large fragments too weakly. A star marks what is adsorbed. Each fragment is alone in its cell on a clean face, where a film that grows is crowded and rough. Energies are electronic, with no zero-point energy unless they say so. The slab is Ni64, with its lowest 32 atoms held, in a cell of 0.85 nm² by 25 Å, with a dipole correction. Its k-mesh is 2×2 shifted for structures and 3×3 shifted for energies, which are extrapolated from a Gaussian smearing of 0.2 eV. Each energy had a search for lower electronic states. rev-vdW-DF2's also tested for a magnet, and the other methods have spin only where it found one. Free molecules and solids were relaxed in rev-vdW-DF2 too, in cells and meshes of their own, and each method has one cutoff for them and the slab. Atoms count as bonded within 1.22 times the sum of their covalent radii plus 0.1 Å, and hollows of different stacking aren't told apart. Wavenumbers are with the slab held still, so by the reduced mass the stretch of a bond to one of its atoms is too low, by up to about half where that atom is much the lighter.", "search": "The learned potential PET-MAD relaxed 112 starts, which were made by docking it at random sites. It then tried 96 changes to the lowest. Another learned potential relaxed 144 more starts. DFT relaxed 5 of the proposed structures.", "known_errors": ["Against 9 binding energies of H, O and small molecules on Ru, Rh and Ir, derived from measurements, the mean absolute error was 0.33 eV (29% of the mean size) in rev-vdW-DF2, 0.49 (43%) in r²SCAN+rVV10, 0.33 (29%) in optB88-vdW and 0.29 (25%) in RPBE. In rev-vdW-DF2, all of them were too strong. RPBE's error is mostly that of NH₃ and two alkanes, which it binds too weakly or not at all. In rev-vdW-DF2, 7 differences between them of over 0.2 eV (0.61 on average) were 25% off, and 100% had the right sign. So rev-vdW-DF2 missed our pass mark (0.2 eV and 25%, with differences under 50% off and 85% right in sign). Trends between faces are barely tested. No measured case had a halogen, a precursor or a large ligand, or was on Mo or a compound.", "A random 75 early fragments were searched again, about three times as hard and from another seed. In rev-vdW-DF2 that found a state over 0.1 eV lower (3% of a mean formation energy) in 6 of them, by at most 0.8 eV. The larger ones among them had had about 50 to 65 starts on PET-MAD, where later ones have 112."], "adsorption_energy_eV": {"reaction": "CH3NC(CH3)NCH2(g) → CH3NC(CH3)NCH2*", "rev-vdW-DF2": -2.6, "r²SCAN+rVV10": -3.0, "optB88-vdW": -2.6, "RPBE": -1.01, "range": "1.99 eV, 86% of their mean size (0.40 eV without RPBE)", "signs": "agree"}, "formation_energy_eV": {"reaction": "4 CH4(g) + 2 NH3(g) → CH3NC(CH3)NCH2* + 7 H2(g)", "rev-vdW-DF2": 3.54, "r²SCAN+rVV10": 3.91, "optB88-vdW": 3.43, "RPBE": 5.77, "range": "2.34 eV, 56% of their mean size (0.48 eV without RPBE)", "signs": "agree"}, "desorption": {"about": "Whole, by detailed balance with an ideal gas, assuming that every collision sticks with no barrier, on 15 sites a nm². It may react sooner. The adsorbate's atoms vibrate harmonically on a rigid slab, with imaginary modes and those under 50 cm⁻¹ raised to that, which understates the entropy of what is loosely bound.", "°C": [200, 300, 400], "rev-vdW-DF2_zero_point_change_on_adsorbing_eV": 0.04, "free_energy_of_adsorption_at_10_Pa_eV": {"rev-vdW-DF2": [-1.14, -0.85, -0.55], "r²SCAN+rVV10": [-1.54, -1.25, -0.96], "optB88-vdW": [-1.14, -0.84, -0.55], "RPBE": [0.45, 0.74, 1.03]}, "log10_rate_constant_per_s": {"rev-vdW-DF2": [-8.2, -3.5, -0.3], "r²SCAN+rVV10": [-12.5, -7.1, -3.3], "optB88-vdW": [-8.2, -3.5, -0.3], "RPBE": [8.7, 10.4, 11.6], "range": [21.2, 17.5, 14.9], "range_without_RPBE": [4.3, 3.6, 3.0]}}, "in_rev-vdW-DF2": {"bonded": "C to 1 Ni; N to 2 Ni; N to 1 Ni", "bonds_to_the_slab_Å": {"C1–Ni(s)": [1.95], "N4–Ni(s)": [1.97, 1.97], "N10–Ni(s)": [1.93]}, "own_bonds_Å": {"C1–N4": 1.45, "N4–C5": 1.38, "C5–C6": 1.5, "C5–N10": 1.31, "N10–C11": 1.46}, "bader_charge_e": -0.51, "bader_charges_e": {"C1": 0.18, "N4": -1.1, "C5": 1.0, "C6": 0.02, "N10": -1.11, "C11": 0.33}, "work_function_eV": {"clean": 5.33, "with_it": 3.8}, "d_band_centre_of_the_bonded_atoms_when_clean_eV": -1.46, "moment_of_the_cell_μB": {"clean": 41.45, "with_it": 40.77}, "largest_move_of_a_slab_atom_Å": 0.18, "wavenumbers_cm-1": "53 72 89 126 127 160 218 228 284 305 352 487 522 533 616 624 809 928 1001 1002 1032 1073 1108 1116 1147 1300 1351 1378 1404 1409 1420 1437 1443 1530 2901 2904 2951 2966 2966 2987 2997 3070", "poses_and_their_eV_above_it_on_the_structures_mesh": [["C to 1 Ni; N to 2 Ni; N to 1 Ni", 0.0], ["C to 1 Ni (×2); N to 2 Ni (×2)", 0.13], ["C to 2 Ni; N to 2 Ni (×2); C to 1 Ni", 0.34]], "structure_Å": "C1 0.00 0.00 1.92; H2 -0.75 -0.62 2.44; H3 0.17 0.96 2.44; N4 1.22 -0.70 1.59; C5 2.10 -1.20 2.52; C6 1.78 -1.00 3.97; H7 1.69 0.08 4.18; H8 2.53 -1.43 4.63; H9 0.80 -1.45 4.20; N10 3.16 -1.82 2.07; C11 4.15 -2.38 2.99; H12 3.70 -3.15 3.64; H13 4.61 -1.59 3.61; H14 4.95 -2.85 2.40; Ni(s) -0.55 0.32 0.08; Ni(s) 0.76 -1.86 0.06; Ni(s) 1.99 0.27 0.06; Ni(s) 3.31 -1.91 0.14"}, "run_times": ["a search for a fragment's poses with the learned potential PET-MAD (78 atoms): 562 s on 16 vCPUs (AMD EPYC).", "relaxations with a learned potential, and not DFT (78 atoms): 19 s on one shared H100.", "rev-vdW-DF2 relaxation of a slab, 6 runs (64 to 78 atoms): 78 to 660 s each on 16 vCPUs (AMD EPYC, Intel Xeon).", "rev-vdW-DF2 single point on a slab, with a search for lower electronic states, 3 runs (64 to 78 atoms): 123 to 467 s each on 16 vCPUs (AMD EPYC, Intel Xeon).", "r²SCAN+rVV10 single point on a slab, with a search for lower electronic states, 2 runs (64 to 78 atoms): 859 to 934 s each on 16 vCPUs (AMD EPYC, Intel Xeon).", "optB88-vdW single point on a slab, with a search for lower electronic states, 2 runs (64 to 78 atoms): 355 to 463 s each on 16 vCPUs (Intel Xeon).", "RPBE single point on a slab, with a search for lower electronic states, 2 runs (64 to 78 atoms): 187 to 517 s each on 16 vCPUs (Intel Xeon).", "rev-vdW-DF2 force constants of an adsorbate by finite differences in the DFT code, 3 runs (78 atoms): 625 to 1,119 s each on 16 vCPUs (AMD EPYC, Intel Xeon)."]}